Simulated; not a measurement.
{"formula": "Zr3InN", "space_group": "Cmcm", "property": "optical response and colour of a metal", "method": {"name": "r²SCAN", "program": "dft", "known_error": "In our tests on 21 metals, its reflectance near 633 nm missed the measured one by 4 percentage points in the median, but by 19 to 28 in copper, TiN and AuAl₂, and in an earlier test by 38 in VN."}, "notes": ["The spectrum is that of independent particles, without local fields or spin–orbit coupling. The free electrons' damping isn't calculated, but taken as 0.1 eV. The transitions between bands are smeared by 0.1 eV, and their lifetimes, which would smooth peaks and dips, are left out.", "A reflectance is a flat surface's at normal incidence, and the colour is that of its mirror reflection in daylight. They and ε are means over polarisations. The film is free-standing and has that mean ε, and the sunlight is AM1.5G. The sphere is far smaller than the wavelength, and a value for a range is a mean over photon energy.", "The lowest plasmon is taken as the first energy at which ε₁ rises through zero with an ε₂ under 2, or under 5 if that zero is sharp. The strongest peak of energy loss can lie far higher. Over 8 eV ε₁ often grazes zero, so the plasmon can be many eV wide, and another zero could have counted. Its energy hasn't been tested against measurement."], "caution": "The crystal's structure or ground state is in some doubt; see the notes after the results.", "structure": {"cell": {"a": 3.383, "b": 11.928, "c": 9.188}, "sites": [["Zr", "4c", 0, 0.0367, 0.25], ["Zr", "8f", 0, 0.379, 0.0372], ["In", "4c", 0, 0.7475, 0.25], ["N", "4a", 0, 0, 0]], "relaxed_in": "r²SCAN", "starting_structure": "a calculated one, made by putting other elements into a structure from the Materials Project or the Crystallography Open Database and relaxing it with the learned potential PET-OMat"}, "values": {"unscreened_plasma_energy_of_free_electrons_eV": 3.56, "least_unscreened_plasma_energy_over_polarisations_eV": 2.06, "polarisation_of_plasmon_and_onset": "along a", "lowest_plasmon_eV": 15.13, "interband_onset_eV": null, "reflectance_percent": {"450 nm": 45, "550 nm": 48, "633 nm": 52, "650 nm": 52}, "permittivity_at_633_nm": {"ε1": 3.2, "ε2": 18}, "interband_ε2": {"0.5 eV": 35, "0.75 eV": 27, "1 eV": 20, "1.25 eV": 19, "1.5 eV": 20, "2 eV": 18, "3 eV": 14, "5 eV": 7.6}, "colour_CIELAB": {"L*": 75, "a*": 1, "b*": 3, "C*": 3}, "sunlight_absorbed_by_an_opaque_piece_percent": 48, "daylight_through_a_10_nm_film_percent": 26, "width_of_hyperbolic_range_eV": 0.0, "absorption_of_a_small_sphere_in_water_um2_per_um3": {"400 to 700 nm": 15, "700 to 1350 nm": 5.5}, "mean_interband_ε2_from_800_to_2500_nm": 23}, "ground_state": {"method": "r²SCAN", "program": "dft", "energy_above_hull_meV_per_atom": 0, "magnetic_order": "none"}, "notes_on_the_results": {"notes": ["The free electrons' plasma energy is 3.56 eV (5.0 along a, 2.1 along b and 2.9 along c). The plasmon is given for light polarised along a, where the crystal conducts best. That polarisation's ε₁ first rises through zero at 2.36 eV, but with an ε₂ of 11 that is too damped to count as a plasmon. The lowest zero that is sharp, or has little loss, is the plasmon at 15.13 eV.", "Up to 8 eV, the mean ε₂ of the transitions between bands has a local peak of 8.7 at 5.7 eV. For light polarised along a, the ε₂ of the transitions between bands is already over 1 at 0.3 eV, the lowest energy that is looked at, so no onset is given. A clear window, in which it stays under 1 just above the plasmon, is looked for only where the plasmon lies under 5 eV.", "At 633 nm, by axis, ε is −4.4 + 15i along a, 5.4 + 21i along b and 8.5 + 19i along c. Depending on the polarisation, it reflects 56% along a, 51% along b and 48% along c, a contrast of 8 points.", "The absorption of a small sphere of it in water has no strong, clear peak between 0.5 and 5 eV, but rises to 47 μm² per μm³ by 5 eV. The sphere's plasmon needs ε₁ near −3.5 and a small ε₂.", "From 0.31 eV to 2.36 eV, ε₁ is negative for one polarisation and positive for another, and that is the widest of several such stretches. But to count as hyperbolic it has to be larger in size than ε₂ in both, and no such range is 0.05 eV wide. Within that stretch it comes nearest at 0.52 eV, where ε is −70 + 58i along a, 19 + 41i along b and −5.8 + 30i along c.", "The remaining notes are on the crystal's structure and ground state.", "Learned potentials relaxed some other structures of this formula and put them higher, and DFT didn't calculate them, so one may still be lower."]}, "run_times": {"this_property": ["r²SCAN single point with independent-particle optics (10 atoms, 432 k-points, 85 empty bands): 36 min on 4 vCPUs (AMD EPYC)."]}}